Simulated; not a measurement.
{"material": "amorphous Ta₅₀Bi₃₀Al₁₂Nb₈ oxide", "nominal_atomic_percent": {"Al": 3.9, "Bi": 9.74, "Nb": 2.6, "O": 67.53, "Ta": 16.23}, "how_its_cells_were_made": "The learned potential PET-MAD-S 1.6 cooled 6 melts of about 98 atoms (starting temperature 4000 to 4500 K) at 88 to 99 K/ps, with its pressure corrected to DFT's, to 45% of their starting temperature, and then to 300 K in a few ps. VASP, in r²SCAN+rVV10 without spin, then relaxed each glass's atoms and volume at 0 K. Springs kept the hot anions from pairing. So fast a quench leaves more disorder than a real glass has, and the composition may really crystallise or unmix.", "cell": "Number 3 of 6. One cell's values scatter about the glass's.", "atoms_in_the_cell": {"Al": 3, "Bi": 10, "Nb": 3, "O": 67, "Ta": 16}, "structure": {"method": "A learned potential's quench, last relaxed in r²SCAN+rVV10 by our DFT code.", "cubic_cell_side_angstrom": 11.221, "positions_angstrom": {"Al": [[3.02, 2.4, 9.69], [4.33, 4.78, 2.82], [8.52, 9.34, 6.85]], "Bi": [[1.83, 6.9, 8.13], [10.39, 8.41, 2.0], [2.35, 7.1, 4.28], [7.94, 6.96, 10.61], [0.7, 10.97, 8.59], [10.91, 5.2, 5.94], [7.46, 0.5, 1.94], [3.75, 0.98, 2.06], [8.58, 2.77, 7.51], [0.18, 0.63, 1.04]], "Nb": [[5.88, 3.7, 0.24], [8.83, 10.03, 9.97], [2.92, 3.49, 6.3]], "O": [[8.89, 6.33, 5.27], [3.21, 5.42, 1.6], [6.56, 5.62, 5.7], [6.54, 7.39, 0.81], [5.84, 11.0, 8.56], [0.84, 5.57, 3.86], [4.43, 9.81, 10.8], [4.09, 1.03, 9.81], [4.77, 3.91, 6.74], [3.9, 3.48, 10.72], [0.4, 5.28, 8.12], [2.28, 2.52, 2.26], [10.75, 2.67, 7.99], [9.38, 6.08, 1.03], [2.17, 9.82, 9.77], [1.34, 2.11, 10.15], [4.48, 7.06, 5.97], [0.95, 10.99, 5.71], [9.04, 7.73, 7.7], [7.61, 7.56, 3.23], [7.42, 8.91, 9.65], [10.24, 3.84, 10.51], [6.44, 9.87, 1.81], [2.42, 3.11, 8.13], [7.85, 0.36, 10.51], [5.44, 8.75, 4.18], [8.47, 4.44, 3.22], [2.98, 0.04, 3.75], [5.58, 5.99, 3.2], [5.93, 1.52, 0.57], [2.74, 5.47, 6.62], [10.69, 10.84, 10.49], [11.15, 2.27, 3.72], [5.29, 3.55, 2.01], [3.92, 8.46, 1.86], [1.03, 8.48, 1.02], [0.96, 7.22, 6.03], [8.34, 1.14, 4.14], [3.22, 4.23, 4.09], [8.77, 4.87, 7.73], [0.03, 4.12, 1.94], [6.95, 8.33, 6.52], [9.33, 3.35, 5.58], [5.36, 5.42, 11.05], [0.58, 9.06, 7.63], [9.3, 10.34, 8.18], [2.18, 10.91, 1.08], [1.18, 3.51, 5.43], [3.02, 9.18, 5.6], [10.14, 10.52, 2.05], [0.82, 8.59, 3.9], [9.37, 8.55, 11.2], [7.69, 4.08, 0.38], [2.94, 7.35, 10.72], [2.87, 11.15, 7.66], [7.66, 10.74, 6.11], [4.42, 8.77, 7.93], [5.91, 0.86, 3.45], [9.76, 9.23, 5.56], [3.38, 1.79, 5.72], [1.67, 4.88, 10.32], [9.16, 2.42, 1.84], [6.41, 6.17, 8.23], [3.86, 5.77, 8.88], [6.4, 2.81, 9.48], [4.97, 10.85, 5.87], [6.74, 2.26, 6.17]], "Ta": [[2.88, 11.11, 5.59], [9.58, 4.25, 1.03], [3.35, 5.51, 10.93], [1.31, 3.68, 3.38], [2.72, 9.06, 0.43], [6.1, 1.06, 9.92], [0.46, 3.64, 9.29], [0.34, 9.17, 5.7], [4.04, 10.25, 8.99], [5.16, 8.84, 6.01], [4.83, 5.69, 7.26], [7.93, 6.41, 7.03], [5.82, 8.23, 2.3], [6.56, 0.71, 5.27], [9.33, 2.65, 3.79], [7.41, 5.9, 3.98]]}}, "density": {"method": "The volume that VASP's r²SCAN+rVV10 gave after the learned potential's quench.", "known_error": "It was 4% from the measured density (root mean square) in 45 oxide glasses and dense films.", "g_per_cm3": 7.54}, "thermal_conductivity": {"method": "Calculated by the harmonic theory of Allen and Feldman, in r²SCAN+rVV10 without spin, by our plane-wave PAW DFT code. That relaxed the cell's atoms again at its volume, to 0.003 eV/Å, and found its force constants by perturbation theory, at 500 eV and Γ. They were interpolated to 4×4×4 wavevectors, with the long-ranged forces of the Born charges. A mode's diffusivity sums its couplings to the others by the heat flux, and we gave that sum's delta function a Gaussian's standard deviation of 1 meV, which is four spacings of the lower half of the modes. The modes have Bose–Einstein statistics, and the structure is frozen at every temperature. Anharmonicity, the long free paths of sound waves, any electrons' heat and a film's interfaces are left out.", "known_error": "It usually reads low, and it failed its check on films. For about 55 bulk oxide glasses at room temperature, it gave a median 0.8 of the measured value, and 0.65 to 1.1 for eight in ten. About a quarter of those were measured as diffusivities, which we multiplied by our own heat capacities. For 19 oxide and nitride films the median was 0.8 too, but that range was 0.5 to 1.6, and it predicted the changes between one laboratory's films no better than assuming none. In–Zn and In–Ga–Zn oxides read 0.45 to 0.75, and no oxide of Hf or Zr could be checked. Other temperatures are nearly unchecked, and the cold values can be much lower still, as Si₃N₄'s was at 100 K.", "at_300_k_w_per_m_k": 0.637, "along_x_y_and_z_at_300_k_w_per_m_k": [0.643, 0.608, 0.66], "by_temperature_w_per_m_k": {"100 K": 0.325, "150 K": 0.443, "200 K": 0.528, "250 K": 0.591, "300 K": 0.637, "400 K": 0.697, "500 K": 0.732, "600 K": 0.753}}, "dielectric_response": {"method": "Perturbation theory in r²SCAN+rVV10 by our DFT code, on a shifted 2×2×2 mesh, with the ions' part from the harmonic modes at Γ. One soft mode can dominate that part in a cell.", "known_error": "These weren't themselves checked against measurements. In 356 oxide cells both constants were a median 2% above those of a method in VASP, whose static constant erred by about 25% against measured oxides. That one was 1.6 to 1.8 times too high for five of nine films with much La or Zr, and only 0.4 to 0.6 of the four highest measured constants, those of Nb₂O₅, SrTa₂O₆, LaLuO₃ and a bismuth borate.", "electronic_dielectric_constant": 4.53, "static_dielectric_constant": 24.7, "mean_born_charges_e": {"Al": 3.29, "Bi": 4.32, "Nb": 5.85, "O": -2.5, "Ta": 6.07}}, "run_times": ["r²SCAN+rVV10 relaxation, perturbation theory with a field and Allen–Feldman sums in our DFT code (99 atoms): 738 s on 16 vCPUs (AMD EPYC)."]}